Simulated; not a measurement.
{"formula": "BiTa3(PO4)6", "space_group": "R3", "property": "dielectric response", "method": {"name": "r²SCAN perturbation theory, at 0 K", "program": "dft", "known_error": "In our tests of r²SCAN on salts of Pb or Bi, without spin–orbit coupling, the static permittivity was typically 17% from the measured one and up to 68% (12 crystals), and no electronic permittivity under 10 was compared with a measurement."}, "notes": ["r²SCAN can greatly overstate the polar distortion of a salt of Pb or Bi, and the frequencies and the static permittivity may then be well off.", "The indices and the reflectance, at normal incidence, hold well below the gap and above the vibrations, and the polarisability is by Clausius and Mossotti's relation. A single permittivity is a mean over directions, and the single index and the reflectance follow from the mean electronic permittivity. The principal indices are listed lowest first, and the birefringence is their spread.", "Tensors have x along a and y in the plane of a and b, and a Born tensor is that of the atom at its site's listed position, with a row for each direction of the field. An element's sites are numbered in the structure's order.", "The listed frequencies are harmonic, at Γ and transverse, with each degenerate set given once. Stability away from Γ wasn't calculated.", "The static permittivity is for a cell that keeps its shape, so it leaves out any part from a piezoelectric strain.", "The remaining notes are on the crystal's structure and ground state.", "With spin–orbit coupling a gap in r²SCAN is usually too narrow, so it needn't be nearer the real one than the gap without."], "structure": {"cell": {"a": 8.741, "c": 22.483}, "sites": [["Bi", "3a", 0, 0, 0.0001], ["Ta", "3a", 0, 0, 0.2223], ["Ta", "3a", 0, 0, 0.5051], ["Ta", "3a", 0, 0, 0.7221], ["P", "9b", 0.0451, 0.6669, 0.7816], ["P", "9b", 0.0772, 0.3852, 0.2802], ["O", "9b", 0.0201, 0.1874, 0.2745], ["O", "9b", 0.0241, 0.82, 0.4611], ["O", "9b", 0.0597, 0.8491, 0.77], ["O", "9b", 0.0676, 0.834, 0.0629], ["O", "9b", 0.1586, 0.4093, 0.6146], ["O", "9b", 0.158, 0.6873, 0.8374], ["O", "9b", 0.1905, 0.4702, 0.2248], ["O", "9b", 0.1951, 0.4597, 0.3361]], "relaxed_in": "r²SCAN", "starting_structure": "a guess, made by putting other elements into another crystal's structure, and relaxing or resizing it with learned potentials"}, "values": {"static_permittivity": 10.2, "electronic_permittivity": 3.15, "ionic_permittivity": 7.06, "refractive_index": 1.78, "principal_refractive_indices": [1.757, 1.785, 1.785], "birefringence": 0.028, "reflectance_below_the_gap": 0.078, "electronic_polarisability_Å3_per_formula_unit": 49.5, "static_permittivity_tensor": [[10.4, 0, 0], [0, 10.4, 0], [0, 0, 9.87]], "electronic_permittivity_tensor": [[3.19, 0, 0], [0, 3.19, 0], [0, 0, 3.09]], "born_charges_e": [{"site": "Bi", "mean": 4.77, "tensor": [[4.9, 0.28, 0], [-0.28, 4.9, 0], [0, 0, 4.51]]}, {"site": "Ta1", "mean": 6.9, "tensor": [[7.02, 0.15, 0], [-0.15, 7.02, 0], [0, 0, 6.66]]}, {"site": "Ta2", "mean": 6.8, "tensor": [[6.86, 0.97, 0], [-0.97, 6.86, 0], [0, 0, 6.67]]}, {"site": "Ta3", "mean": 6.8, "tensor": [[6.72, 0.71, 0], [-0.71, 6.72, 0], [0, 0, 6.96]]}, {"site": "P1", "mean": 4.66, "tensor": [[5.04, -0.61, 0.47], [0.45, 4.58, -0.71], [0.03, -1.32, 4.35]]}, {"site": "P2", "mean": 4.52, "tensor": [[4.05, -0.37, -0.06], [0.78, 5.15, 0.29], [-0.78, 1.26, 4.36]]}, {"site": "O1", "mean": -2.36, "tensor": [[-1.32, 0.85, 0.45], [0.94, -3.99, -1.38], [0.62, -1.47, -1.77]]}, {"site": "O2", "mean": -2.37, "tensor": [[-1.62, 1.09, 0.61], [1.09, -3.75, -1.15], [0.87, -1.59, -1.74]]}, {"site": "O3", "mean": -2.39, "tensor": [[-2.3, 1.57, -0.92], [1.5, -3.03, 1.13], [-1.08, 1.49, -1.84]]}, {"site": "O4", "mean": -1.91, "tensor": [[-1.37, 0.61, -0.7], [0.34, -2.05, 0.99], [-0.54, 0.93, -2.31]]}, {"site": "O5", "mean": -1.91, "tensor": [[-1.39, -0.63, -0.25], [-0.93, -3.03, -0.63], [-0.61, -0.99, -1.33]]}, {"site": "O6", "mean": -2.23, "tensor": [[-3.07, 0.05, -1.8], [-0.09, -1.07, 0.05], [-1.55, 0.12, -2.56]]}, {"site": "O7", "mean": -2.24, "tensor": [[-1.38, -0.61, 0.8], [-0.63, -2.66, 1.54], [0.75, 1.16, -2.69]]}, {"site": "O8", "mean": -2.17, "tensor": [[-1.32, -0.52, -0.64], [-0.62, -2.47, -1.47], [-0.59, -1.5, -2.73]]}], "infrared_active_frequencies_cm-1": [68, 79, 89, 89, 103, 111, 119, 131, 139, 147, 155, 162, 176, 186, 203, 204, 208, 209, 227, 238, 259, 263, 278, 296, 306, 308, 318, 337, 346, 366, 382, 399, 416, 421, 426, 433, 434, 459, 542, 550, 560, 563, 577, 588, 590, 597, 625, 630, 643, 654, 911, 925, 935, 949, 956, 976, 1033, 1040, 1080, 1101, 1132, 1132, 1157, 1199, 1213, 1259], "permittivity_that_each_adds": [0.01, 0.02, 0.04, 0.0, 0.03, 0.01, 0.13, 0.04, 0.01, 0.04, 0.12, 0.16, 0.23, 0.1, 0.01, 0.08, 0.4, 0.01, 0.18, 1.6, 0.7, 0.22, 0.06, 0.08, 0.21, 0.0, 0.56, 0.32, 0.05, 0.0, 0.09, 0.01, 0.03, 0.01, 0.0, 0.0, 0.01, 0.01, 0.03, 0.0, 0.0, 0.02, 0.03, 0.0, 0.0, 0.0, 0.01, 0.04, 0.0, 0.01, 0.35, 0.28, 0.32, 0.0, 0.04, 0.02, 0.02, 0.03, 0.01, 0.0, 0.1, 0.04, 0.03, 0.0, 0.02, 0.0], "other_optical_frequencies_cm-1": [], "highest_polar_longitudinal_frequency_cm-1": 1260}, "ground_state": {"method": "r²SCAN", "program": "dft", "energy_above_hull_meV_per_atom": 0, "magnetic_order": "none"}, "notes_on_the_results": {"notes": ["Of the 7.06 that the ions add to the mean permittivity, 1.60 comes from the vibration at 238 cm⁻¹ (kinetic energy 65% O and 23% Ta) and 0.70 from that at 259 cm⁻¹ (69% O and 26% Ta). The lowest vibration that adds 0.1 or more is at 119 cm⁻¹ (44% O, 37% Ta and 13% P), and adds 0.13. The polar vibrations' mean frequency, weighted by what each adds and taken over inverse squares, is 250 cm⁻¹. That leaves out those under 103 cm⁻¹, which together add only 0.07.", "The lowest optical vibration's kinetic energy is 56% O, 24% Bi and 17% Ta, and the highest one's 64% O and 36% P.", "The remaining notes are on the crystal's structure and ground state.", "Without spin–orbit coupling, a wide gap in r²SCAN of an oxide of Bi is typically within about 10% of the measured edge of absorption."]}, "run_times": {"this_property": ["r²SCAN DFPT Γ-point phonons, permittivity and Born charges with their ground state (34 atoms, 25 k-points, further k-points of its own for the field's response): 4.2 min on 16 vCPUs (Intel Xeon)."]}}